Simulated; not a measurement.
{"formula": "Cu2GaTeSe2", "space_group": "Cc", "property": "plasma frequency and Fermi velocity", "method": {"name": "r²SCAN", "program": "The DFT code and BoltzTraP2 26.3.1", "known_error": "In our tests on 28 metals, its plasma frequencies missed the measured ones by 13% in the median and were mostly too high, most of all in the magnets Fe and FeSn, at 1.7 and 2.6 times the measured."}, "notes": ["BoltzTraP2 interpolated the bands from 644 irreducible k-points. The sums over the Fermi surface are at 300 K, without spin–orbit coupling. The plasma frequency is Drude's, unscreened. All electrons are taken to have one mean free path λ, which isn't calculated. Correlations that make electrons heavier are left out."], "structure": {"cell": {"a": 7.003, "b": 12.086, "c": 6.85, "beta": 108.53}, "sites": [["Cu", "4a", 0, 0.0934, 0], ["Cu", "4a", 0.0018, 0.2586, 0.4775], ["Ga", "4a", 0.4869, 0.085, 0.49], ["Te", "4a", 0.3794, 0.4149, 0.1115], ["Se", "4a", 0.3641, 0.0853, 0.1097], ["Se", "4a", 0.3628, 0.2489, 0.6117]], "relaxed_in": "r²SCAN", "starting_structure": "a calculated one from the Open Quantum Materials Database"}, "values": {"plasma_frequency_eV": 2.61, "rms_fermi_velocity_1e5_m_per_s": 3.65, "resistivity_times_mean_free_path_1e-16_ohm_m2": 28.6, "lowest_plasma_frequency_eV": 2.32, "highest_plasma_frequency_eV": 3.05, "resistivity_times_mean_free_path_along_best_axis_1e-16_ohm_m2": 20.7, "resistivity_times_mean_free_path_along_worst_axis_1e-16_ohm_m2": 35.5}, "ground_state": {"method": "r²SCAN", "program": "dft", "energy_above_hull_meV_per_atom": 26, "magnetic_order": "none"}, "notes_on_the_results": {"notes": ["The plasma frequency is 3.05 eV at 6° from c, 2.38 along b and 2.32 at 6° from the normal to the bc plane, with a root mean square of 2.61. On their own k-mesh, these sums have 0.45 states per eV and atom at the Fermi level.", "The resistivity times λ is 20.7 × 10⁻¹⁶ Ω m² at 4° from c, 35.0 along b and 35.5 at 4° from the normal to the bc plane, with a harmonic mean of 28.6."]}, "run_times": {"this_property": ["r²SCAN single point with band energies, 5 runs (12 atoms, 192 k-points): from 24 s (bands at 94 k-points) to 90 s (bands at 644 k-points) on 16 vCPUs, summing to 5.0 min.", "BoltzTraP2, band interpolation and Boltzmann transport, 3 runs (12 atoms, 5 bands): from 3 s (94 irreducible k-points) to 3 s (644 irreducible k-points) on 4 vCPUs (AMD EPYC), summing to 9 s.", "Together these used 81 vCPU-minutes."]}}